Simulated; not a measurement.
{"formula": "La4Ir2Sn", "space_group": "Cmcm", "property": "plasma frequency and Fermi velocity", "method": {"name": "r²SCAN", "program": "The DFT code and BoltzTraP2 26.3.1", "known_error": "In our tests on 28 metals, its plasma frequencies missed the measured ones by 13% in the median and were mostly too high, most of all in the magnets Fe and FeSn, at 1.7 and 2.6 times the measured."}, "notes": ["BoltzTraP2 interpolated the bands from 1605 irreducible k-points. The sums over the Fermi surface are at 300 K, without spin–orbit coupling. The plasma frequency is Drude's, unscreened. All electrons are taken to have one mean free path λ, which isn't calculated. Correlations that make electrons heavier are left out."], "structure": {"cell": {"a": 4.427, "b": 13.763, "c": 14.048}, "sites": [["La", "4a", 0, 0, 0], ["La", "4c", 0, 0.4419, 0.25], ["La", "8f", 0, 0.2721, 0.6084], ["Ir", "8f", 0, 0.3707, 0.0627], ["Sn", "4c", 0, 0.1139, 0.25]], "relaxed_in": "r²SCAN", "starting_structure": "a calculated one from the Alexandria database"}, "values": {"plasma_frequency_eV": 1.89, "rms_fermi_velocity_1e5_m_per_s": 2.25, "resistivity_times_mean_free_path_1e-16_ohm_m2": 36.2, "lowest_plasma_frequency_eV": 1.59, "highest_plasma_frequency_eV": 2.21, "resistivity_times_mean_free_path_along_best_axis_1e-16_ohm_m2": 27.4, "resistivity_times_mean_free_path_along_worst_axis_1e-16_ohm_m2": 46.4}, "ground_state": {"method": "r²SCAN", "program": "dft", "energy_above_hull_meV_per_atom": 43, "magnetic_order": "none"}, "notes_on_the_results": {"notes": ["The plasma frequency is 2.21 eV along a, 1.83 along b and 1.59 along c, with a root mean square of 1.89. On their own k-mesh, these sums have 0.83 states per eV and atom at the Fermi level.", "The resistivity times λ is 27.4 × 10⁻¹⁶ Ω m² along a, 40.2 along b and 46.4 along c, with a harmonic mean of 36.2."]}, "run_times": {"this_property": ["r²SCAN single point with band energies, 10 runs (14 atoms, 96 k-points): from 19 s (bands at 50 k-points) to 73 s (bands at 802 k-points) on 16 vCPUs (AMD EPYC), summing to 8.5 min.", "BoltzTraP2, band interpolation and Boltzmann transport, 5 runs (14 atoms, 8 bands): from 3 s (50 irreducible k-points) to 17 s (1,605 irreducible k-points) on 4 vCPUs (AMD EPYC), summing to 31 s.", "Together these used 2.3 vCPU-hours."]}}